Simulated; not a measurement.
{"formula": "MgBe2TeO6", "space_group": "C2/c", "property": "Bader charges", "method": {"name": "r²SCAN, with Bader's analysis of the density", "program": "our DFT code", "known_error": "In our tests on over 100 crystals, our DFT code's and VASP's mean charges of an element differed by 0.01 e in the median, and by about 0.3 e at most, in perchlorates, where our DFT code's match a calculation with all the electrons."}, "notes": ["Sites are numbered by element in the order of the structure's list, and are given only where an element's atoms differ by 0.05 e or more.", "A Bader charge is not an oxidation state: in a salt it's usually smaller, and in an alloy it also counts how the atoms share the space.", "Our own script averages the atoms' charges, and gives any maximum of the density on a bond between two like atoms of a non-metal or metalloid to those atoms.", "The values leave out spin–orbit coupling.", "The remaining notes are on the crystal's structure and ground state.", "The gap in r²SCAN is typically 20 to 30% too narrow, by our tests."], "values": {"mean_charges_e": {"Mg": 1.76, "Be": 1.76, "Te": 3.43, "O": -1.45}, "charges_of_unlike_sites_e": {"O1": -1.4, "O2": -1.49, "O3": -1.47}, "mean_basin_volumes_Å3": {"Mg": 4.7, "Be": 1.4, "Te": 8.7, "O": 14.2}}, "structure": {"cell": {"a": 9.799, "b": 8.363, "c": 5.396, "beta": 113.57}, "sites": [["Mg", "4e", 0, 0.0981, 0.25], ["Be", "8f", 0.2034, 0.4255, 0.1578], ["Te", "4e", 0, 0.7253, 0.25], ["O", "8f", 0.1004, 0.2692, 0.1291], ["O", "8f", 0.1172, 0.0988, 0.6855], ["O", "8f", 0.1522, 0.4367, 0.8151]], "relaxed_in": "r²SCAN", "starting_structure": "a calculated one from the Alexandria database"}, "ground_state": {"method": "r²SCAN", "program": "our DFT code", "energy_above_hull_meV_per_atom": 66, "magnetic_order": "none"}, "run_times": {"this_property": ["Our DFT code, r²SCAN single point with Bader charges (20 atoms, 196 k-points): 8 s on 16 vCPUs (Intel Xeon)."]}}